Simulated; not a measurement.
{"formula": "Sc5Si2As", "space_group": "I4/mcm", "property": "magnetic ground state among collinear orders", "method": {"name": "r²SCAN", "program": "dft", "known_error": "On metals with no moment on V to Ni or in an f shell in our tests, it told rightly whether a magnet has a net moment or is an antiferromagnet in 4 of 7, gave moments to 7 of 18 that have no magnetic order, and made weak magnets' moments several times too large. Its competing phases and elements may have used any of our builds. Put on one zero, their energies agreed within 0.13 meV per atom in nine of ten, but about one magnetic run in fifty ended in another state."}, "notes": ["The moments are spins alone, and a site's is that within a sphere whose radius is about 0.4 of its atom's shortest bond.", "A label such as Sc1 counts that element's sites, in the structure's order.", "The polarisation is averaged over about 0.1 eV.", "r²SCAN can give a metal moments that are too large, or that the real one lacks, and can choose the wrong order."], "caution": "Some of these results are doubtful; see the notes after them.", "values": {"magnetic_order": "ferromagnetic", "kind_of_order_is_decided_in_this_method": true, "net_moment_μB_per_formula_unit": 2.35, "magnetisation_T": 0.17, "site_moments_μB": {"Sc1": 0.32, "Sc2": 0.25, "As": -0.05}, "spin_polarisation_at_fermi_level_percent": 52, "list_of_orders": [{"order": "parallel spins", "energy_meV_per_magnetic_atom": 0}, {"order": "spins opposed in 1/4 of the Sc1–Sc2 pairs at 3.20 Å, half of the Sc2–Sc2 pairs at 3.31 Å, half of the other Sc2–Sc2 pairs at 3.70 Å and half of the Sc1–Sc1 pairs at 6.34 Å", "energy_meV_per_magnetic_atom": 14.1}, {"order": "spins opposed in none of the Sc2–Sc2 pairs at 3.31 Å and all of the other Sc2–Sc2 pairs at 3.70 Å (0.2 μB on only 4/5 of the Sc)", "energy_meV_per_magnetic_atom": 14.4}]}, "structure": {"cell": {"a": 7.024, "c": 12.686}, "sites": [["Sc", "4c", 0, 0, 0], ["Sc", "16l", 0.1668, 0.6668, 0.1456], ["Si", "8h", 0.3709, 0.8709, 0], ["As", "4a", 0, 0, 0.25]], "relaxed_in": "r²SCAN", "starting_structure": "a calculated one from the Alexandria database"}, "ground_state": {"method": "r²SCAN", "program": "dft", "energy_above_hull_meV_per_atom": 67}, "notes_on_the_results": {"notes": ["By their coarse meshes of k-points, the list's energies can be several meV off.", "This is the lowest state found from 17 collinear starts. The list's distances and energies, per Sc, are from rougher runs with fewer k-points, on the structure relaxed from parallel spins. With the two compared states relaxed and with the full k-points, the best other state lies 13.3 meV per Sc higher. The list leaves out further states, from +23 up."]}}